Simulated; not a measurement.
{"formula": "La2YSn2", "space_group": "P4/mbm", "property": "orbital make-up of the electronic states", "method": {"name": "r²SCAN, with Löwdin's projections of the states", "program": "our DFT code", "known_error": "In our tests on 61 crystals, our DFT code and VASP agreed within 0.05 eV on a centre and 1 point on a share nine times in ten, but another choice of orbitals often changes a share by 10 to 60% of itself, and typically moves a centre by 0.1 eV, or by 0.3 for an early metal's d and 0.7 for a metal's p."}, "notes": ["Our DFT code projects the states on free atoms' orbitals, made orthogonal by Löwdin's method, and our own script averages over energy, so counts and shares are approximate.", "A shell's centre is the mean energy of the middle 80% of its filled states, over all its element's atoms, and its marks are the means around their 10% and 90% points. Its count includes its share of the bonds, so a formally empty shell has one too.", "Energies are from the Fermi level, and states are counted down to −12 eV, or −17 for La 5d, Y 4d, Sn 5s and Sn 5p. A shell may have gaps between its marks, so its centre is a mean and needn't be a level. Weight in a distant band can pull a mark far out, and the centre too.", "Densities of states are of both spins, and are converged to about 5%, except beside narrow peaks and in dips. Those at the Fermi level are averaged over about 0.1 eV, so beside a steep edge they take in its tail.", "The rest of the states lies in shells that aren't named, such as most elements' outer s, or in no orbital, as between the atoms. Most metals' empty p shells aren't projected on, so their neighbours' counts and shares take in part of that weight.", "The d shells of La and Y are wide enough to take in part of the neighbours' states, so their weight in the filled states and at the Fermi level can be too high.", "The f shell of La is empty in the free atom, so its count is mixed in from other states, and its weight in the filled states and at the Fermi level depends much on the projection.", "These states are calculated without spin–orbit coupling, which would split Sn 5p."], "caution": "The crystal's structure or ground state is in some doubt; see the notes after the results.", "structure": {"cell": {"a": 8.236, "c": 4.733}, "sites": [["La", "4g", 0.1723, 0.6723, 0], ["Y", "2b", 0, 0, 0.5], ["Sn", "4h", 0.3712, 0.8712, 0.5]], "relaxed_in": "r²SCAN", "starting_structure": "a calculated one from the Alexandria database"}, "values": {"filled_shells": {"La 5d": {"electrons_per_atom": 2.2, "centre_eV": -1.57, "lower_mark_eV": -5.3, "upper_mark_eV": -0.3}, "La 4f": {"electrons_per_atom": 0.1, "centre_eV": -1.2, "lower_mark_eV": -3.6, "upper_mark_eV": -0.2}, "Y 4d": {"electrons_per_atom": 1.7, "centre_eV": -1.32, "lower_mark_eV": -4.7, "upper_mark_eV": -0.2}, "Sn 5s": {"electrons_per_atom": 1.3, "centre_eV": -7.23, "lower_mark_eV": -8.2, "upper_mark_eV": -5.7}, "Sn 5p": {"electrons_per_atom": 3.0, "centre_eV": -1.92, "lower_mark_eV": -3.5, "upper_mark_eV": -0.9}}, "states_at_the_fermi_level_per_eV_per_atom": 0.59, "mean_states_per_eV_per_atom_in_ranges_from_the_fermi_level": {"−1.5 to 0 eV": 0.84, "−0.3 to 0 eV": 0.56, "0 to 0.3 eV": 0.72, "0 to 1.5 eV": 0.89}, "shares_at_the_fermi_level_percent": {"La 5d": 47, "Y 4d": 28, "Sn 5p": 16, "La 4f": 4, "Sn 5s": 1, "the rest": 5}, "states_at_the_fermi_level_per_eV_per_atom_of_its_element": {"La 5d": 0.68, "La 4f": 0.062, "Y 4d": 0.82, "Sn 5s": 0.012, "Sn 5p": 0.23}}, "ground_state": {"method": "r²SCAN", "program": "our DFT code", "energy_above_hull_meV_per_atom": 25, "magnetic_order": "ferromagnetic"}, "notes_on_the_results": {"notes": ["Within 1.5 eV of the Fermi level the density of states, per eV and atom and averaged over about 0.1 eV, is highest (1.56) at +0.55 eV. It stays above half of that from +0.33 to +0.83 eV. Within 1.5 eV of the Fermi level it is lowest (0.51) at +1.00 eV.", "The remaining notes are on the crystal's structure and ground state.", "DFT often gives a metal weak moments that the real one lacks, so this one's may not be real."]}, "run_times": {"this_property": ["Our DFT code, r²SCAN single point with density of states (10 atoms, 200 k-points, 896-point k-mesh for the density of states, spin-polarised): 68 s on 16 vCPUs (AMD EPYC)."]}}